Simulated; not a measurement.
{"formula": "CaMg2Bi2", "space_group": "P-3m1", "property": "spin–orbit splittings at the band edges", "method": {"name": "r²SCAN with spin–orbit coupling", "program": "dft", "known_error": "In our tests on 11 semiconductors with no atom heavier than tellurium, r²SCAN's split-off energies were typically 5% under the measured ones (in Carrier and Wei, arXiv:cond-mat/0403409), while its gaps are usually too narrow, and its spin splittings have had only one test against measurement (Sakano et al., arXiv:1205.3005)."}, "notes": ["The bands, and so the gap, were made self-consistent with spin–orbit coupling, with no atom moved.", "The crystal has an inversion, which with time reversal keeps every level twofold, so no band's spins are split.", "The remaining notes are on the crystal's structure and ground state.", "The ground state's two gaps alone don't show whether spin–orbit coupling has inverted the bands.", "Without spin–orbit coupling, the gap in r²SCAN+rVV10 of a compound of Pb, Bi or Po can be far wider than the real one, as it is in PbTe and Bi₂Te₃.", "With spin–orbit coupling a gap in r²SCAN+rVV10 is usually too narrow, unless the bands are inverted, so it needn't be nearer the real one than the gap without."], "caution": "Some of these results are doubtful; see the notes after them.", "values": {"r²SCAN_gap_without_the_coupling_eV": 1.08, "r²SCAN_gap_with_the_coupling_eV": 0.5, "valence_top_at": "Γ", "conduction_bottom_at": "M", "valence_spin_splitting_meV": 0, "valence_spin_splitting_coefficient_α_eV_Å": 0, "conduction_spin_splitting_meV": 0, "conduction_spin_splitting_coefficient_α_eV_Å": 0}, "structure": {"cell": {"a": 4.735, "c": 7.652}, "sites": [["Ca", "1a", 0, 0, 0], ["Mg", "2d", "1/3", "2/3", 0.3715], ["Bi", "2d", "1/3", "2/3", 0.7591]], "relaxed_in": "r²SCAN+rVV10", "starting_structure": "a measured one from the Crystallography Open Database"}, "ground_state": {"method": "r²SCAN+rVV10", "program": "dft", "energy_above_hull_meV_per_atom": 0, "magnetic_order": "none"}, "notes_on_the_results": {"notes": ["In so narrow a gap the coupling may have inverted the bands, which this calculation doesn't check.", "Without the coupling, the valence edge at Γ has three levels within 123 meV. With it, the second pair of levels there lies 85 meV lower than the first, and the third 1.38 eV lower. The closest fit to one threefold level has a split-off energy of 1.34 eV. That doesn't count as a value, since without the coupling another level lies 1.18 eV lower, and the coupling here may be strong enough to mingle the two.", "Without the coupling, the conduction edge isn't a threefold level that lies clear of the other bands, so it gets no split-off energy."]}, "run_times": {"this_property": ["r²SCAN single point, 2 runs (5 atoms): 2 s (75 k-points) and 6 s (288 k-points) on 4 vCPUs (AMD EPYC).", "r²SCAN single point with band energies, 2 runs (5 atoms, 75 k-points): 5 s (bands at 25 k-points) and 9 s (bands at 68 k-points) on 4 vCPUs.", "r²SCAN+SOC single point with band energies (5 atoms, 75 k-points, with a search for the band edges): 15 s on 16 vCPUs (AMD EPYC).", "Together these used 5.5 vCPU-minutes."]}}